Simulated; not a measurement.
{"formula": "AgPd(BF4)F2", "space_group": "P1", "property": "effective masses", "method": {"name": "r²SCAN without spin–orbit coupling or phonons, as the bare bands' conductivity masses, averaged over each edge's carriers at 300 K", "program": "The DFT code and BoltzTraP2 26.3.1"}, "notes": ["A carrier's mass is the harmonic mean over directions.", "The distance to the next band is the least at one k-point, among the states within 0.1 eV of the edge.", "Values are capped at 50 mₑ. A heavier mass is only rough, and the interpolation's noise can make it far too light.", "Coordinates of k are in the reciprocal axes of the conventional cell.", "The remaining notes are on the crystal's structure and ground state.", "r²SCAN puts Cu's and Ag's filled d levels too high, so such a compound's gap is typically 1 to 2 eV too narrow, and can close."], "caution": "Some of these results are doubtful; see the notes after them.", "values": {"electron_mass_mₑ": 13, "electron_masses_by_direction_mₑ": {"at 5° from b": 5.8, "at 12° from the normal to the bc plane": 30, "at 13° from c": "over 50"}, "electron_density_of_states_mass_mₑ": 17, "effective_density_of_conduction_states_at_300_K_per_cm3": 1.8e+21, "conduction_bottom_at": "zone-boundary point k = (0, 0.5, 0.5)", "distance_to_the_next_conduction_band_eV": 2.19, "hole_mass_mₑ": 6.3, "hole_masses_by_direction_mₑ": {"at 4° from a": 2.8, "at 4° from the normal to the ac plane": 10, "at 4° from the normal to the ab plane": "over 50"}, "hole_density_of_states_mass_mₑ": 11, "effective_density_of_valence_states_at_300_K_per_cm3": 9.7e+20, "valence_top_at": "near k = (0.37, 0.6, 0.23)", "distance_to_the_next_valence_band_eV": 0.14}, "structure": {"cell": {"a": 4.381, "b": 4.688, "c": 6.905, "alpha": 87.29, "beta": 93.88, "gamma": 62.57}, "sites": [["Ag", "1a", 0, 0, 0], ["Pd", "1a", 0.5216, 0.1862, 0.3674], ["B", "1a", 0.6114, 0.6376, 0.6684], ["F", "1a", 0.2911, 0.8896, 0.6847], ["F", "1a", 0.2825, 0.6218, 0.2553], ["F", "1a", 0.4837, 0.0568, 0.1065], ["F", "1a", 0.5786, 0.3498, 0.6366], ["F", "1a", 0.7556, 0.7083, 0.5055], ["F", "1a", 0.8362, 0.5664, 0.8345]], "relaxed_in": "r²SCAN", "starting_structure": "a calculated one from the Alexandria database"}, "ground_state": {"method": "r²SCAN", "program": "dft", "energy_above_hull_meV_per_atom": 115, "magnetic_order": "none"}, "notes_on_the_results": {"notes": ["Electrons, whose edge lies at the zone-boundary point k = (0, 0.5, 0.5): 5.75 mₑ at 5° from b, 30.4 at 12° from the normal to the bc plane and 51 at 13° from c, with a harmonic mean of 13.2. Their density-of-states mass, with all bands and valleys, is 17.0 mₑ. At the edge's own wavevector, the next band lies 3.75 eV higher. Among the states within 0.1 eV of the edge, that vertical distance falls to about 2.19 eV.", "Holes, whose edge lies at a point near k = (0.37, 0.6, 0.23): 2.77 mₑ at 4° from a, 10.2 at 4° from the normal to the ac plane and 68 at 4° from the normal to the ab plane, with a harmonic mean of 6.33. Their density-of-states mass, with all bands and valleys, is 11.5 mₑ. At the edge's own wavevector, the next band lies 0.43 eV lower. Among the states within 0.1 eV of the edge, that vertical distance falls to about 0.14 eV.", "The gap of these bands, 1.45 eV, is well under HSE06's with spin–orbit coupling, 2.96, so their edges may be other states than the real ones, or have other shapes.", "The remaining notes are on the crystal's structure and ground state.", "The crystal's relaxation moved far from the starting structure."], "on_the_method": {"known_error": "We have no test on bands as narrow as its electrons' and holes', whose masses depend strongly on the functional, and whose real carriers often hop as small polarons."}}, "run_times": {"this_property": ["r²SCAN single point with band energies, 4 runs (9 atoms, 80 k-points): from 11 s (bands at 305 k-points) to 14 s (bands at 320 k-points) on 16 vCPUs (AMD EPYC), summing to 51 s.", "r²SCAN single point with band energies (9 atoms, 80 k-points, bands at 2 k-points): 15 s on 4 vCPUs (AMD EPYC).", "BoltzTraP2, band interpolation and Boltzmann transport (9 atoms, 4 bands, 482 irreducible k-points): 5 s on 4 vCPUs (AMD EPYC).", "Together these used 15 vCPU-minutes."]}}